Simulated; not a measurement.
{"formula": "Y6AuZn5", "space_group": "Cmmm", "property": "optical response and colour of a metal", "method": {"name": "r²SCAN", "program": "dft", "known_error": "In our tests on 21 metals, its reflectance near 633 nm missed the measured one by 4 percentage points in the median, but by 19 to 28 in copper, TiN and AuAl₂, and in an earlier test by 38 in VN."}, "notes": ["The spectrum is that of independent particles, without local fields or spin–orbit coupling. The free electrons' damping isn't calculated, but taken as 0.1 eV. The transitions between bands are smeared by 0.1 eV, and their lifetimes, which would smooth peaks and dips, are left out.", "A reflectance is a flat surface's at normal incidence, and the colour is that of its mirror reflection in daylight. They and ε are means over polarisations. The film is free-standing and has that mean ε, and the sunlight is AM1.5G. The sphere is far smaller than the wavelength, and a value for a range is a mean over photon energy. The dip is the lowest clear local minimum from 390 to 750 nm, and its place is only rough.", "The lowest plasmon is taken as the first energy at which ε₁ rises through zero with an ε₂ under 2, or under 5 if that zero is sharp. The strongest peak of energy loss can lie far higher. Over 8 eV ε₁ often grazes zero, so the plasmon can be many eV wide, and another zero could have counted. Its energy hasn't been tested against measurement."], "values": {"unscreened_plasma_energy_of_free_electrons_eV": 3.35, "least_unscreened_plasma_energy_over_polarisations_eV": 3.14, "polarisation_of_plasmon_and_onset": "along a", "lowest_plasmon_eV": 12.59, "interband_onset_eV": null, "reflectance_percent": {"450 nm": 47, "550 nm": 48, "633 nm": 49, "650 nm": 49}, "permittivity_at_633_nm": {"ε1": 1.2, "ε2": 16}, "dip_in_reflectance": {"wavelength_nm": 400, "reflectance_percent": 45}, "interband_ε2": {"0.5 eV": 49, "0.75 eV": 22, "1 eV": 16, "1.25 eV": 18, "1.5 eV": 19, "2 eV": 16, "3 eV": 12, "5 eV": 4.7}, "colour_CIELAB": {"L*": 75, "a*": 1, "b*": 1, "C*": 1}, "sunlight_absorbed_by_an_opaque_piece_percent": 47, "daylight_through_a_10_nm_film_percent": 29, "width_of_hyperbolic_range_eV": 0.0, "absorption_of_a_small_sphere_in_water_um2_per_um3": {"400 to 700 nm": 17, "700 to 1350 nm": 7.5}, "mean_interband_ε2_from_800_to_2500_nm": 21}, "structure": {"cell": {"a": 5.052, "b": 15.144, "c": 7.119}, "sites": [["Y", "4k", 0, 0, 0.2494], ["Y", "8n", 0, 0.3337, 0.2507], ["Au", "2b", 0.5, 0, 0], ["Zn", "2c", 0.5, 0, 0.5], ["Zn", "4i", 0, 0.1723, 0], ["Zn", "4j", 0, 0.1679, 0.5]], "relaxed_in": "r²SCAN", "starting_structure": "a calculated one from the Alexandria database"}, "ground_state": {"method": "r²SCAN", "program": "dft", "energy_above_hull_meV_per_atom": 6, "magnetic_order": "none"}, "notes_on_the_results": {"notes": ["The free electrons' plasma energy is 3.35 eV (3.6 along a, 3.1 along b and 3.3 along c). The plasmon is given for light polarised along a, where the crystal conducts best. That polarisation's ε₁ first rises through zero at 1.10 eV, but with an ε₂ of 16 that is too damped to count as a plasmon. The lowest zero that is sharp, or has little loss, is the plasmon at 12.59 eV.", "Up to 8 eV, the mean ε₂ of the transitions between bands has a local peak of 6.4 at 6.6 eV. For light polarised along a, the ε₂ of the transitions between bands is already over 1 at 0.3 eV, the lowest energy that is looked at, so no onset is given. A clear window, in which it stays under 1 just above the plasmon, is looked for only where the plasmon lies under 5 eV.", "The absorption of a small sphere of it in water has no strong, clear peak between 0.5 and 5 eV, but rises to 100 μm² per μm³ by 5 eV. The sphere's plasmon needs ε₁ near −3.5 and a small ε₂.", "From 3.00 eV to 3.32 eV, ε₁ is negative for one polarisation and positive for another, and that is the widest of several such stretches. But to count as hyperbolic it has to be larger in size than ε₂ in both, and no such range is 0.05 eV wide. Within that stretch it comes nearest at 3.16 eV, where ε is 0.25 + 12i along a, 0.42 + 12i along b and −0.18 + 12i along c."]}, "run_times": {"this_property": ["r²SCAN single point with independent-particle optics (12 atoms, 216 k-points, 108-point k-mesh for the optics, 181 bands, k·p interpolation between the k-points): 70 s on 4 vCPUs (AMD EPYC)."]}}